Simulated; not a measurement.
{"formula": "MnSn2F6", "space_group": "C2/c", "property": "dielectric response", "method": {"name": "r²SCAN+U (U = 1.7 eV on Mn) finite displacements for the vibrations and the Born charges, by forces and Berry phases, and HSE06 perturbation theory for the electronic permittivity, at 0 K, in its magnetic order", "program": "dft", "known_error": "In our tests of this method on magnetic insulators in which HSE06 gave a value, most of them with a U, the electronic permittivity was typically 5% from the measured one (12 crystals, whose mean errors reached 10%), and the static one typically 7% (15, many measured at room temperature, whose mean errors reached 21%), but no tested crystal was made of layers or chains."}, "notes": ["Perturbation theory here doesn't take r²SCAN with spin, so the electronic permittivity is HSE06's, on the same structure.", "The indices and the reflectance, at normal incidence, hold well below the gap and above the vibrations, and the polarisability is by Clausius and Mossotti's relation. A single permittivity is a mean over directions, and the single index and the reflectance follow from the mean electronic permittivity. The principal indices are listed lowest first, and the birefringence is their spread.", "Tensors have x along a and y in the plane of a and b, and a Born tensor is that of the atom at its site's listed position, with a row for each direction of the field. An element's sites are numbered in the structure's order.", "The listed frequencies are harmonic, at Γ and transverse, with each degenerate set given once, and a negative one is imaginary. Stability away from Γ wasn't calculated.", "The values leave out spin–orbit coupling.", "The remaining notes are on the crystal's structure and ground state.", "In our tests on five chlorides and bromides, the gap in r²SCAN with a U was up to 1.5 eV too narrow. We have tested no fluoride, whose gap may be several eV too narrow.", "r²SCAN+U can choose the wrong magnetic order, or give one to a crystal that really has none."], "caution": "The crystal's structure or ground state is in some doubt; see the notes after the results.", "values": {"static_permittivity": null, "electronic_permittivity": 2.65, "ionic_permittivity": null, "refractive_index": 1.63, "principal_refractive_indices": [1.614, 1.619, 1.653], "birefringence": 0.038, "reflectance_below_the_gap": 0.057, "electronic_polarisability_Å3_per_formula_unit": 13.8, "static_permittivity_tensor": null, "electronic_permittivity_tensor": [[2.61, 0, 0], [0, 2.73, 0], [0, 0, 2.62]], "born_charges_e": [{"site": "Mn", "mean": 2.36, "tensor": [[2.63, 0, 0.41], [0, 2.14, 0], [0.29, 0, 2.3]]}, {"site": "Sn", "mean": 2.83, "tensor": [[2.35, 0.17, -0.03], [-0.06, 3.16, -0.45], [0.11, -0.53, 2.98]]}, {"site": "F1", "mean": -1.28, "tensor": [[-1.46, 0.55, -0.25], [0.54, -1.19, 0.08], [-0.14, -0.01, -1.17]]}, {"site": "F2", "mean": -1.36, "tensor": [[-1.08, -0.28, -0.44], [-0.17, -1.48, 0.6], [-0.48, 0.35, -1.54]]}, {"site": "F3", "mean": -1.37, "tensor": [[-1.13, 0.29, 0.51], [0.31, -1.56, -0.91], [0.36, -0.89, -1.42]]}], "infrared_active_frequencies_cm-1": [-22, 47, 55, 69, 84, 113, 123, 128, 167, 169, 181, 184, 199, 226, 239, 257, 271, 317, 355, 359, 370, 409, 432, 439], "permittivity_that_each_adds": null, "other_optical_frequencies_cm-1": [57, 61, 62, 72, 89, 102, 118, 122, 139, 147, 157, 166, 183, 190, 212, 215, 225, 257, 257, 305, 315, 355, 376, 412, 423, 455, 477], "highest_polar_longitudinal_frequency_cm-1": 487}, "structure": {"cell": {"a": 10.509, "b": 11.759, "c": 5.676, "beta": 112.1}, "sites": [["Mn", "4e", 0, 0.0775, 0.25], ["Sn", "8f", 0.1916, 0.3747, 0.2275], ["F", "8f", 0.1363, 0.0017, 0.1015], ["F", "8f", 0.1315, 0.2038, 0.4492], ["F", "8f", 0.1266, 0.4468, 0.488]], "relaxed_in": "r²SCAN+U (U = 1.7 eV on Mn)", "starting_structure": "a calculated one from the Alexandria database"}, "ground_state": {"method": "r²SCAN+U", "program": "dft", "energy_above_hull_meV_per_atom": 47, "magnetic_order": "ferromagnetic", "kind_of_order_is_decided_in_this_method": false}, "notes_on_the_results": {"notes": ["The static permittivity is too unsure to count as a result. A vibration at Γ is imaginary, at 22i cm⁻¹, so in r²SCAN+U the crystal would distort, unless zero-point motion or heat holds it. The ions' response holds only at a minimum. Moving the atoms along the vibration at 22i cm⁻¹ would lower the space group to C2. From the electrons and the real vibrations alone, the static permittivity would be 11.9 along b, and from 9.27 to 20.5 in the plane of a and c, with a mean of 13.9. That leaves out a polar vibration that came out imaginary or at zero, so a real crystal's value may be far higher for a field along that vibration's dipole.", "The lowest optical vibration's kinetic energy is 57% Sn, 28% F and 16% Mn, and the highest one's 86% F and 12% Sn.", "By site, the lowest vibration's kinetic energy is 57% Sn, 16% Mn and 14% F2.", "The structure's symmetry forbids piezoelectricity.", "For comparison, the crystal was relaxed again and calculated wholly in PBEsol, with a U of 3.9 eV on Mn. Its volume there is 3.1% larger. Its gap on the k-mesh is then 2.94 eV. That gives a mean electronic permittivity of 2.82 and no firm static one, with the lowest vibration at 22 cm⁻¹. That relaxation, and any run in PBEsol with phonons or Berry phases, count in this record's times, but not in its values.", "The remaining notes are on the crystal's structure and ground state.", "The magnetic order is undecided, since the lowest states are too close to rank with confidence.", "The gap depends on the order: in r²SCAN+U and on the same k-points, another state, with opposed spins and no net moment, has a gap that is 0.13 eV wider."]}, "run_times": {"this_property": ["r²SCAN+U finite-difference Γ-point phonons with their ground state (18 atoms, 36 k-points, spin-polarised): 6.3 min on 16 vCPUs (Intel Xeon).", "r²SCAN+U single point with Berry-phase polarisation (18 atoms, 36 k-points, spin-polarised): 27 s on 4 vCPUs (Intel Xeon).", "r²SCAN+U single point with Berry-phase polarisation, 27 runs (18 atoms, 36 k-points, spin-polarised): 10 to 36 s each on 16 vCPUs, summing to 10 min.", "HSE06 single point (18 atoms, 12 k-points, spin-polarised): 53 s on 16 vCPUs (Intel Xeon).", "HSE06 DFPT permittivity and Born charges with their ground state (18 atoms, 12 k-points, further k-points of its own for the field's response, spin-polarised): 4.0 min on 32 vCPUs (Intel Xeon).", "PBEsol+U single point (18 atoms, 36 k-points, spin-polarised): 20 s on 4 vCPUs (Intel Xeon).", "PBEsol+U relaxation, 2 runs (18 atoms, spin-polarised): 25 s (120 k-points, 2 steps) and 33 s (36 k-points, 10 steps) on 16 vCPUs (Intel Xeon).", "PBEsol+U single point with band energies, 2 runs (18 atoms, 120 k-points, spin-polarised): 20 s (bands at 20 k-points) and 37 s (bands at 82 k-points) on 16 vCPUs (Intel Xeon).", "PBEsol+U DFPT Γ-point phonons, permittivity and Born charges with their ground state (18 atoms, 48 k-points, further k-points of its own for the field's response, spin-polarised): 77 s on 16 vCPUs (AMD EPYC).", "Together these used 7.7 vCPU-hours."]}}